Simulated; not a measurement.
{"material": "amorphous SiO₂/largely crystalline HfO₂ with an oxide layer of 75% Ti and 25% Ge", "family": "dipole layers between amorphous silica and largely crystalline hafnia", "design": {"dopant": "Ti", "codopant": "Ge", "share": 25}, "added_cations_1e14_per_cm2": {"Ge": 1.81, "Ti": 5.44}, "method": "Learned potentials made this structure. NEP89 quenched the two films, and PET-MAD relaxed them, and then, with every mass set to 25 u, melted the middle of the stack at 5000 K, held it at 3200 K for 4.5 ps, cooled it to 1400 K in 9 ps and then to 100 K, and relaxed it. r²SCAN at 500 eV (PAW, Γ point, dipole correction) then relaxed it for up to 12 steps, towards 0.12 eV/Å. Atoms tagged 0 stayed where the potentials put them, and those tagged 2 moved as one body. The undoped stacks' and crystalline oxides' values were calculated beforehand in the DFT code, with the same PAW files. A threshold shift is the vacuum step of a blank, which is the same stack with a layer of HfO₂, less this stack's.", "check_against_measurements": "This method missed its check: for six elements, differences between mean shifts were 0.32 V off, where 0.25 was allowed and predicting no change gives 0.44. That supports a large change's direction, and not its size. The other quantities are unchecked. No measured shift was compared for Ge. Measured with Ti alone, in other stacks: about +0.25 V for 1 nm of its oxide (Maeng et al., Applied Physics Letters 96, 082905, 2010).", "limits": "There is no silicon channel, gate metal or fixed charge, and the layer was put at the interface by hand. The potentials have no explicit long-range electrostatics. PET-MAD's energies favour large dipoles more than r²SCAN's do, so it probably exaggerates differences between layers. The slab's free faces can set its gap. The melt's height is fixed by an assumed volume for each oxide, which the added thickness mostly repeats.", "note": "This is one small glass. Its step scatters from glass to glass by 0.6 to 1.2 V, depending on the layer, so only the mean of many is a prediction. A state's shares are as the DFT code divides it among the atoms, and another division would give other shares.", "zero_of_the_shifts": "The blank only adds HfO₂ to HfO₂, which should shift nothing, yet its vacuum step lies 0.26 ± 0.05 V from that of the stack with no layer, for an unknown cause. So the zero of these shifts is unsure by about that much, and those from the blank were mostly more negative than the measured ones. This layer's mean shift is negative from the blank and positive from the stack with no layer, so the calculation doesn't show which way it moves a threshold.", "threshold_shift_of_all_cells_V": {"mean": -0.078, "standard_error": 0.054, "cells": 124, "mean_from_the_stack_with_no_layer": 0.187}, "r2SCAN": {"vacuum_step_hafnia_less_silica_eV": -0.802, "slab_gap_eV": 2.694, "highest_filled_state_shares": {"Si": 0.0, "O": 0.96, "Hf": 0.04, "Ti": 0.0, "Ge": 0.0}, "lowest_empty_state_shares": {"Si": 0.0, "O": 0.19, "Hf": 0.03, "Ti": 0.78, "Ge": 0.0}, "threshold_shift_V": -1.031, "largest_force_left_eV_per_angstrom": 0.06, "dopants": {"Ge": {"effective_coordination_number": 3.99, "oxygen_bond_angstrom": 1.749, "share_of_its_oxygens_on_Si": 0.88, "share_of_its_oxygens_on_Hf": 0.0}, "Ti": {"effective_coordination_number": 4.82, "oxygen_bond_angstrom": 1.912, "share_of_its_oxygens_on_Si": 0.29, "share_of_its_oxygens_on_Hf": 0.62}}, "Si_O_Si_bridges": 38, "oxygens_on_one_Si": 20, "O_O_bonds": 0}, "structure_from_the_learned_potentials": {"cell_angstrom": [10.5, 10.5, 29.0], "elements": "Si O O O O Si O Si O O O O O O O O Si O O O O Si Si O Si Si Si Si O O O O O O O O O Si O O O Si Si O O O Si O Si Si Si Si O O Si O O O O O O O Si Si O O Si Si O Si O O Hf O O O Hf O O Hf O Hf Hf Hf O O O Hf Hf Hf O O O O O O O O O O O Hf O Hf Hf O O O Hf Hf O Hf O Hf O O O O O Hf Hf O O O O O Hf O O O O Hf Hf O Hf O O O O O O O Hf Hf Ti O O O O O Ge Ti O O O Ge Ti O O Ti O Ti O O O O Ti O", "tags": "111110011001101000000000011101110111111111001001100110110110101100000001212111111121211212121212122122221121111111212222212221112212211122221222111111111111111111111111", "positions_angstrom": [[2.554, 9.605, 10.916], [9.768, 3.479, 11.575], [7.338, 9.722, 12.877], [2.153, 8.02, 10.989], [3.924, 10.291, 10.359], [8.188, 0.898, 6.804], [1.486, 5.811, 5.156], [3.456, 3.84, 11.412], [9.564, 4.786, 15.646], [5.612, 6.841, 7.152], [10.018, 4.666, 8.415], [6.675, 5.521, 9.309], [8.383, 10.439, 15.733], [2.063, 1.444, 7.776], [8.658, 9.369, 10.488], [3.98, 1.221, 5.827], [5.26, 0.381, 6.398], [0.76, 6.857, 7.471], [5.217, 0.581, 7.998], [10.128, 4.132, 5.908], [8.543, 2.496, 7.131], [6.962, 6.324, 7.951], [1.515, 7.2, 6.065], [6.756, 0.891, 5.992], [4.861, 9.972, 9.106], [2.711, 6.542, 10.642], [1.323, 9.254, 15.767], [5.876, 9.65, 13.518], [9.312, 0.175, 5.83], [4.548, 4.057, 10.228], [1.593, 4.545, 14.472], [4.288, 6.875, 10.491], [3.102, 7.544, 6.278], [8.608, 1.182, 11.924], [0.719, 1.387, 12.491], [2.516, 2.955, 16.453], [6.25, 9.44, 9.725], [9.999, 8.033, 13.879], [1.453, 10.275, 9.967], [0.068, 1.764, 9.496], [7.927, 3.394, 13.527], [4.433, 2.067, 13.807], [1.259, 4.335, 5.869], [4.125, 8.691, 8.413], [1.692, 5.792, 9.669], [7.865, 5.227, 7.085], [2.407, 1.551, 6.145], [9.836, 9.24, 12.781], [8.832, 1.388, 16.253], [0.943, 5.465, 8.292], [9.067, 4.085, 7.164], [7.734, 9.184, 9.149], [2.147, 3.075, 10.878], [0.387, 9.993, 7.695], [8.623, 10.04, 11.986], [5.282, 0.679, 13.634], [1.448, 0.438, 5.449], [1.274, 10.401, 14.655], [6.125, 5.666, 12.111], [7.754, 7.709, 8.384], [8.538, 7.456, 14.334], [8.077, 10.421, 8.15], [8.341, 2.812, 12.067], [1.84, 0.648, 13.379], [0.643, 8.482, 5.512], [5.111, 9.277, 6.073], [0.287, 9.986, 6.072], [4.492, 8.036, 6.956], [2.027, 2.975, 5.412], [0.948, 0.635, 8.696], [1.867, 4.512, 7.372], [10.336, 8.579, 15.442], [8.41, 9.703, 22.306], [4.962, 2.997, 15.031], [4.529, 9.696, 23.792], [8.026, 4.574, 17.736], [7.26, 2.744, 18.495], [0.529, 9.704, 20.01], [3.378, 9.824, 20.18], [10.319, 7.811, 19.76], [6.682, 7.807, 17.181], [4.181, 7.934, 19.697], [0.575, 0.942, 23.403], [4.87, 0.983, 19.66], [7.295, 0.954, 22.023], [8.642, 6.601, 20.093], [7.578, 2.457, 16.204], [5.826, 0.949, 23.416], [9.769, 5.502, 17.647], [3.167, 6.187, 22.312], [3.302, 1.001, 18.306], [1.72, 9.689, 23.83], [1.225, 9.963, 17.201], [4.529, 6.191, 23.794], [3.35, 6.156, 20.252], [1.721, 6.186, 23.831], [0.922, 1.399, 19.193], [6.974, 6.203, 23.844], [1.724, 2.688, 23.83], [0.751, 7.054, 13.6], [4.579, 4.446, 21.828], [0.577, 7.94, 23.407], [4.575, 0.944, 21.831], [0.576, 4.439, 23.406], [8.154, 8.515, 15.997], [6.218, 5.63, 15.511], [4.532, 2.698, 23.785], [5.832, 6.405, 19.619], [7.649, 4.245, 15.317], [7.23, 7.823, 19.183], [2.556, 10.061, 12.449], [9.589, 0.766, 19.721], [2.887, 1.687, 14.012], [2.157, 2.764, 18.482], [9.822, 0.954, 21.819], [3.376, 2.801, 20.133], [9.826, 7.948, 21.823], [4.579, 7.939, 21.834], [9.779, 9.703, 23.777], [5.826, 4.449, 23.418], [8.412, 6.202, 22.312], [8.981, 1.302, 17.868], [7.297, 7.951, 22.026], [6.975, 2.7, 23.838], [6.972, 9.7, 23.836], [8.546, 9.451, 20.015], [4.706, 4.597, 19.699], [5.784, 9.182, 19.594], [2.048, 0.939, 22.015], [9.78, 6.197, 23.785], [8.526, 2.451, 20.114], [8.41, 2.703, 22.308], [3.165, 9.69, 22.313], [2.043, 8.1, 18.872], [5.019, 7.17, 15.886], [3.911, 6.747, 13.952], [9.824, 4.451, 21.822], [2.053, 7.938, 22.022], [7.297, 4.456, 22.028], [2.049, 4.439, 22.017], [0.656, 6.08, 19.042], [9.783, 2.699, 23.779], [5.828, 7.946, 23.421], [3.165, 2.691, 22.308], [0.67, 3.591, 15.777], [2.483, 8.146, 15.614], [4.352, 3.07, 12.52], [6.006, 8.827, 14.951], [5.088, 8.654, 12.51], [4.104, 7.339, 17.727], [6.162, 4.62, 10.679], [1.941, 10.161, 18.87], [3.052, 4.667, 18.331], [1.082, 6.154, 16.53], [9.161, 7.681, 17.816], [0.541, 2.409, 11.081], [2.314, 6.414, 17.884], [10.137, 2.071, 15.524], [3.519, 5.648, 16.063], [4.132, 3.943, 16.402], [0.415, 3.741, 17.66], [4.783, 6.883, 12.296], [2.952, 5.392, 11.869], [7.2, 3.252, 10.984], [5.892, 2.909, 20.009], [5.357, 3.826, 17.738], [2.099, 6.296, 14.68], [6.274, 1.026, 18.338]]}, "structure_after_r2SCAN": {"cell_angstrom": [10.5, 10.5, 29.0], "elements": "Si O O O O Si O Si O O O O O O O O Si O O O O Si Si O Si Si Si Si O O O O O O O O O Si O O O Si Si O O O Si O Si Si Si Si O O Si O O O O O O O Si Si O O Si Si O Si O O Hf O O O Hf O O Hf O Hf Hf Hf O O O Hf Hf Hf O O O O O O O O O O O Hf O Hf Hf O O O Hf Hf O Hf O Hf O O O O O Hf Hf O O O O O Hf O O O O Hf Hf O Hf O O O O O O O Hf Hf Ti O O O O O Ge Ti O O O Ge Ti O O Ti O Ti O O O O Ti O", "tags": "111110011001101000000000011101110111111111001001100110110110101100000001212111111121211212121212122122221121111111212222212221112212211122221222111111111111111111111111", "positions_angstrom": [[2.548, 9.588, 10.902], [9.692, 3.458, 11.543], [7.259, 9.727, 12.814], [2.139, 8.004, 10.949], [3.917, 10.289, 10.357], [8.188, 0.898, 6.804], [1.486, 5.811, 5.156], [3.389, 3.8, 11.356], [9.329, 4.747, 15.544], [5.612, 6.841, 7.152], [10.018, 4.666, 8.415], [6.64, 5.528, 9.303], [8.203, 10.35, 15.628], [2.063, 1.444, 7.776], [8.651, 9.338, 10.461], [3.98, 1.221, 5.827], [5.26, 0.381, 6.398], [0.76, 6.857, 7.471], [5.217, 0.581, 7.998], [10.128, 4.132, 5.908], [8.543, 2.496, 7.131], [6.962, 6.324, 7.951], [1.515, 7.2, 6.065], [6.756, 0.891, 5.992], [4.861, 9.972, 9.106], [2.678, 6.515, 10.645], [1.113, 9.18, 15.699], [5.793, 9.62, 13.436], [9.312, 0.175, 5.83], [4.477, 4.03, 10.169], [1.381, 4.501, 14.376], [4.257, 6.816, 10.481], [3.102, 7.544, 6.278], [8.543, 1.162, 11.841], [0.643, 1.342, 12.442], [2.248, 2.869, 16.347], [6.247, 9.434, 9.713], [9.841, 7.97, 13.785], [1.454, 10.282, 9.962], [0.025, 1.744, 9.461], [7.783, 3.335, 13.435], [4.331, 2.018, 13.745], [1.259, 4.335, 5.869], [4.125, 8.691, 8.413], [1.665, 5.767, 9.675], [7.865, 5.227, 7.085], [2.407, 1.551, 6.145], [9.754, 9.225, 12.743], [8.592, 1.319, 16.14], [0.943, 5.465, 8.292], [9.067, 4.085, 7.164], [7.727, 9.179, 9.133], [2.069, 3.053, 10.829], [0.387, 9.993, 7.695], [8.562, 10.028, 11.941], [5.19, 0.639, 13.584], [1.448, 0.438, 5.449], [1.15, 10.343, 14.604], [6.054, 5.578, 12.088], [7.754, 7.709, 8.384], [8.37, 7.399, 14.182], [8.077, 10.421, 8.15], [8.253, 2.782, 11.99], [1.745, 0.594, 13.343], [0.643, 8.482, 5.512], [5.111, 9.277, 6.073], [0.287, 9.986, 6.072], [4.492, 8.036, 6.956], [2.027, 2.975, 5.412], [0.948, 0.635, 8.696], [1.867, 4.512, 7.372], [10.143, 8.505, 15.348], [8.1, 9.624, 22.185], [4.823, 2.975, 14.964], [4.219, 9.618, 23.671], [7.77, 4.472, 17.577], [6.97, 2.654, 18.37], [0.233, 9.622, 19.909], [3.093, 9.764, 20.074], [10.021, 7.739, 19.651], [6.442, 7.787, 17.09], [3.897, 7.868, 19.593], [0.265, 0.863, 23.282], [4.569, 0.923, 19.542], [6.985, 0.876, 21.902], [8.358, 6.521, 19.966], [7.321, 2.356, 16.069], [5.517, 0.87, 23.295], [9.506, 5.427, 17.54], [2.857, 6.109, 22.191], [3.01, 0.929, 18.19], [1.41, 9.611, 23.709], [0.942, 9.896, 17.119], [4.219, 6.112, 23.672], [3.043, 6.078, 20.11], [1.412, 6.108, 23.709], [0.638, 1.329, 19.117], [6.664, 6.124, 23.723], [1.414, 2.609, 23.708], [0.596, 6.997, 13.503], [4.269, 4.368, 21.707], [0.267, 7.861, 23.286], [4.265, 0.866, 21.71], [0.266, 4.361, 23.285], [7.932, 8.432, 15.862], [6.098, 5.669, 15.374], [4.222, 2.62, 23.664], [5.549, 6.336, 19.528], [7.413, 4.174, 15.225], [6.94, 7.756, 19.079], [2.504, 10.014, 12.439], [9.301, 0.691, 19.607], [2.79, 1.637, 13.967], [1.862, 2.678, 18.373], [9.512, 0.875, 21.698], [3.079, 2.731, 20.013], [9.517, 7.869, 21.702], [4.27, 7.86, 21.713], [9.47, 9.624, 23.656], [5.516, 4.371, 23.297], [8.102, 6.124, 22.19], [8.716, 1.238, 17.756], [6.987, 7.872, 21.905], [6.665, 2.622, 23.717], [6.662, 9.622, 23.714], [8.257, 9.364, 19.881], [4.433, 4.531, 19.59], [5.494, 9.114, 19.483], [1.738, 0.861, 21.894], [9.471, 6.119, 23.664], [8.218, 2.36, 19.995], [8.1, 2.625, 22.186], [2.855, 9.612, 22.192], [1.821, 8.057, 18.755], [4.834, 7.118, 15.813], [3.766, 6.771, 13.871], [9.514, 4.372, 21.701], [1.743, 7.859, 21.901], [6.987, 4.378, 21.906], [1.739, 4.36, 21.896], [0.394, 6.034, 18.934], [9.473, 2.62, 23.658], [5.518, 7.868, 23.3], [2.855, 2.612, 22.187], [0.419, 3.544, 15.667], [2.259, 8.052, 15.571], [4.272, 3.001, 12.447], [5.889, 8.772, 14.853], [5.032, 8.624, 12.412], [3.862, 7.206, 17.633], [6.091, 4.578, 10.628], [1.658, 10.082, 18.79], [2.8, 4.574, 18.186], [0.89, 6.037, 16.432], [8.925, 7.584, 17.688], [0.466, 2.386, 11.054], [2.067, 6.336, 17.817], [9.892, 2.021, 15.416], [3.371, 5.547, 15.896], [3.861, 3.85, 16.318], [0.149, 3.672, 17.552], [4.743, 6.837, 12.286], [2.9, 5.345, 11.853], [7.134, 3.204, 10.872], [5.601, 2.827, 19.894], [5.115, 3.789, 17.634], [1.928, 6.234, 14.586], [5.957, 0.964, 18.198]]}, "run_times": ["melt and quench of 2 cells with the learned potential PET-MAD, 64 runs (168 atoms): 2,078 to 5,121 s each on 4 vCPUs (AMD EPYC, Intel Xeon).", "r²SCAN relaxation, 128 runs (168 atoms): 101 to 669 s each on 16 vCPUs (AMD EPYC, Intel Xeon).", "HSE06 single point, 4 runs (168 atoms): 376 to 597 s each on 16 vCPUs (AMD EPYC)."]}